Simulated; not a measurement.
{"formula": "CaAgPdF6", "space_group": "C2/c", "property": "magnetic ordering temperature, exchange couplings and magnons", "method": {"name": "r²SCAN fit to collinear orders' energies, with a classical Monte Carlo", "program": "The DFT code and UppASD 6.0.2", "known_error": "On insulators in our tests, it came within a quarter of the measured ordering temperature for 8 of 17, and was mostly too high."}, "notes": ["These values belong to the calculated collinear order, which may well not be the real one, and another order would have others.", "The couplings are from the energies of collinear orders, with the relaxed crystal held. 15 runs were made, in cells of up to 72 atoms. The k-meshes have 20 to 45 points.", "The model leaves out anisotropy, which can hold a collinear order against a small gain.", "The Curie–Weiss temperature is much rougher than an ordering temperature, and can have the wrong sign where couplings compete.", "A coupling's neighbours are the number of such pairs that an atom of its first site has, on average.", "With the same couplings, quantum spins S would have mean-field and Curie–Weiss temperatures (S + 1)/S times as large as these classical ones.", "The remaining notes are on the crystal's structure and ground state.", "r²SCAN can choose the wrong magnetic order, or give one to a crystal that really has none."], "caution": "Some of these results are doubtful; see the notes after them.", "values": {"neel_temperature_K": null, "mean_field_temperature_K": null, "curie_weiss_temperature_K": 6.1, "model_keeps_the_order": false, "magnon_bandwidth_meV": null, "mean_spins_with_what_they_induce_μB": {"Pd": 1.0}, "chief_couplings": [{"pair": "Pd–Pd", "distance_Å": 5.67, "neighbours": 2, "spins": "parallel", "J_meV": -0.12}, {"pair": "Pd–Pd", "distance_Å": 5.73, "neighbours": 4, "spins": "opposed", "J_meV": 0.23}, {"pair": "Pd–Pd", "distance_Å": 5.8, "neighbours": 2, "spins": "opposed", "J_meV": 0.48}, {"pair": "Pd–Pd", "distance_Å": 8.13, "neighbours": 2, "spins": "parallel", "J_meV": 0.11}, {"pair": "Pd–Pd", "distance_Å": 8.17, "neighbours": 2, "spins": "parallel", "J_meV": -0.13}]}, "structure": {"cell": {"a": 5.882, "b": 9.831, "c": 9.373, "beta": 90.02}, "sites": [["Ag", "4a", 0, 0, 0], ["Ca", "4e", 0, 0.3248, 0.25], ["Pd", "4e", 0, 0.6622, 0.25], ["F", "8f", 0.1434, 0.4852, 0.8631], ["F", "8f", 0.1534, 0.1926, 0.8618], ["F", "8f", 0.1824, 0.165, 0.3728]], "relaxed_in": "r²SCAN", "starting_structure": "a calculated one from the Alexandria database"}, "ground_state": {"method": "r²SCAN", "program": "dft", "energy_above_hull_meV_per_atom": 83, "magnetic_order": "antiferromagnetic", "kind_of_order_is_decided_in_this_method": false}, "notes_on_the_results": {"notes": ["Some of its fitted couplings may be false, so none of these values can be relied on.", "They are fitted to E = −Σ J e·e over pairs of unit vectors, so a positive J favours parallel spins. There are 7 couplings, out to 8.2 Å, which take in those of longer bonds. Of the couplings, 2 are too small to tell from none, and taken as none. The fit has no separate term for one bond within that reach, at 8.17 Å, so its coupling is either missing or taken in by others. The fit misses the energies by 0.01 meV per spin, where those energies span 1.9 meV per spin. One of the orders lies 1.9 meV per spin below the calculated order.", "All of one atom's couplings add up to: Pd −2.13 meV. In such a sum each counts as positive where it favours this order. In the model, parallel spins lie 1.9 meV per spin below this order, with the structure held.", "Cooled in UppASD, the model ends in a spiral or canted state, 2.0 meV per spin below this order. In that state the Pd–Pd pairs at 5.73 Å that are opposed in this order have a mean cosine of +0.77, and the Pd–Pd pairs at 5.80 Å that are opposed in this order have a mean cosine of +0.98.", "In a classical Monte Carlo (UppASD) the cooled state orders at 4.3 K, against 6.9 K in mean field. Since that state isn't the collinear order that was calculated, neither of its temperatures is given as a value.", "The fit has strong couplings of opposite signs at about 8.1 Å. They may stand in for a longer bond that it lacks, in which case its ordering temperature and magnons may be far off.", "The remaining notes are on the crystal's structure and ground state.", "The crystal's relaxation began in space group P-31c with 18 atoms in the primitive cell, and didn't keep that symmetry.", "The magnetic order is undecided, since the states that were compared may fill their orbitals differently.", "Against the structure on which the magnetic orders were first compared, the lowest one's relaxation strains the crystal by up to 2.7% and shifts atoms by up to 0.14 Å.", "Without a U, the gap in r²SCAN of a compound with moments on an open d shell can be several times too narrow."]}, "run_times": {"this_property": ["r²SCAN single point, 15 runs (spin-polarised): from 23 s (36 atoms, 45 k-points) to 71 s (72 atoms, 20 k-points) on 16 vCPUs (AMD EPYC), summing to 11 min.", "UppASD, classical Heisenberg Monte Carlo temperature scan with the model's ground state (4 spins and 24 couplings per cell, supercells of some thousands of spins): 1.9 min on 16 vCPUs (AMD EPYC).", "Together these used 3.4 vCPU-hours."]}}